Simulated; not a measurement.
{"formula": "Ag2Ga2TeSe3", "space_group": "C2", "property": "point defect", "of": {"defect": "Ag vacancy"}, "method": {"name": "HSE06 supercell at one k-point, with the atoms held where r²SCAN+rVV10 left them after a search in PBEsol, and corrected for its size", "program": "VASP 6.6.1, with our DFT code for the band gap and the permittivities, and pydefect 0.10.1 for the correction", "known_error": "This sort of defect wasn't checked systematically, but donors' levels deeper than 0.1 eV were 0.3 eV from measured ones on average, and anion vacancies' 0.5 eV."}, "notes": ["Charges from +1 to −1 were calculated, in a supercell of 48 atoms whose images lie 11.1 Å apart. There, at one mean-value k-point, away from Γ, VASP relaxed six defect structures with PBEsol, and then, with r²SCAN+rVV10, the best at each charge that the defect held. A relaxation stops, often at its first step in the second functional, once it is predicted to gain under 4 meV more in the first or 8 meV in the second, and that gain is counted. One that runs out of steps may have up to 50 meV left. The size correction (after Kumagai and Oba) uses a static permittivity of 10.8 to 11.1 by axis.", "A shallow level's depth isn't the hybrid's own, since the model takes its mass and permittivity from the study in r²SCAN.", "The remaining notes are on the crystal's structure and ground state.", "r²SCAN+rVV10 puts Cu's and Ag's filled d levels too high, so such a compound's gap is typically 0.6 to 1.1 eV too narrow, and can close."], "caution": "Some of these results are doubtful; see the notes after them.", "values": {"host_band_gap_eV": 1.37, "stable_charges": [0, -1], "transition_levels": [{"charges": "0/-1", "above_valence_band_eV": 0.04, "below_conduction_band_eV": 1.33, "kind": "shallow acceptor"}]}, "structure": {"cell": {"a": 12.629, "b": 6.01, "c": 6.144, "beta": 117.71}, "sites": [["Ag", "4c", 0.1343, 0, 0.8754], ["Ga", "4c", 0.1276, 0.4748, 0.3867], ["Te", "2a", 0, 0.7146, 0], ["Se", "2b", 0, 0.2561, 0.5], ["Se", "4c", 0.251, 0.2306, 0.286]], "relaxed_in": "r²SCAN+rVV10", "starting_structure": "a calculated one from the Materials Project"}, "ground_state": {"method": "r²SCAN+rVV10", "program": "our DFT code", "energy_above_hull_meV_per_atom": 12, "magnetic_order": "none"}, "notes_on_the_results": {"notes": ["VASP then ran HSE06 on two of the defect's structures and on the perfect cell, with the atoms held. Those are the states that were stable in r²SCAN or might become so, and the hybrid hasn't tested any other charge. The valence-band top is the perfect cell's highest level, moved by r²SCAN's step from its k-point to the true top, and the gap of 1.4 eV is HSE06's by our DFT code. These values leave out spin–orbit coupling, which narrows the ground state's gap by 0.07 eV.", "As the Fermi level rises through the gap, the defect's charge goes from 0 to −1. (0/−1) is shallow: no deeper state of its hole was found, and a hydrogen-like model with a calculated band mass of 0.33 free-electron masses binds it by roughly 0.037 eV. No positive state was found to be stable in the gap.", "Counting from the valence-band top, the study from r²SCAN+rVV10's energies, in the same gap, has (0/−1) shallow, about 0.037 eV from the valence-band top by a hydrogen-like model.", "At a charge of −1, its 3 nearest Se (at first 2.64 Å away) move about 0.15 Å inwards, and its nearest Te (at first 2.76 Å away) moves about 0.3 Å inwards.", "In HSE06 some of the charge is in a band at a charge of 0, so that state is left out.", "These further numbers aren't settled. A state at a charge of 0 isn't counted, since some of the charge is in a band. If it is counted, then by HSE06's own states, at 0 and −1, (0/−1) lies 0.01 eV inside the valence band. The energy of so spread a hole depends on the cell. At its one k-point, the perfect crystal's highest filled level lies 0.25 eV below the valence-band top, and the hole gains up to 0.11 eV by exchange with itself."]}, "run_times": {"this_property": ["Our DFT code, r²SCAN single point, 2 runs (8 atoms): 11 s (48 k-points) and 19 s (200 k-points) on 4 vCPUs.", "Our DFT code, r²SCAN single point with band energies, 3 runs (8 atoms): from 8 s (120 k-points, bands at 5 k-points) to 81 s (120 k-points, bands at 194 k-points) on 4 vCPUs, summing to 1.7 min.", "Our DFT code, HSE06 single point with band energies (8 atoms, 75 k-points, bands at 2 k-points): 1.7 min on 16 vCPUs (AMD EPYC).", "Our DFT code, r²SCAN DFPT Γ-point phonons, permittivity and Born charges with their ground state (8 atoms, 120 k-points, 7×7×7 k-mesh for the density and further k-points of its own for the field's response): 2.9 min on 16 vCPUs (AMD EPYC).", "pydefect, finite-size charge corrections, 6 runs: 2 s each on 4 vCPUs, summing to 12 s.", "Its runs, timed or not, include those on the perfect crystal, and the semilocal search for the defect's structures."]}}